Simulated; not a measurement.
{"material": "perovskite BaZrO₃ with 2 Ga for Zr and 1 O vacancy in 8 formula units, in the lowest arrangement found, stress-free", "wanted": "its permittivity, soft modes and gap, as a capacitor's dielectric", "series": ["perovskite BaMO₃ with 2 Ga for M and 1 O vacancy in 8 formula units, in the lowest arrangement found, stress-free: M changes", "perovskite BaZrO₃ with 2 M for Zr and 1 O vacancy in 8 formula units, in the lowest arrangement found, stress-free: M changes", "perovskite AZrO₃ with 2 Ga for Zr and 1 O vacancy in 8 formula units, in the lowest arrangement found, stress-free: A changes"], "method": "Plane-wave PAW DFT in VASP 6.6.1 (a patched build, r10 and r13), at 0 K and without spin, in a neutral periodic cell, Ba₈Zr₆Ga₂O₂₃. It has a cutoff of 600 eV, mostly the GW potentials, a correction for Pulay stress, and 8 k-points, moved a quarter of a step off Γ. The learned potential PET-MAD relaxed all 11 distinct arrangements of the added and missing atoms. It then searched for distortions from 188 shaken starts, and PBEsol relaxed its lowest 3 minima and went on from the lowest. The arrangements had two searches, of which the second and longer favoured symmetric ones, and replaced the first only if PBEsol put it 3 meV per formula unit lower. As the cell repeats, its added Ga atoms form endless rows of sites under 4 Å apart. Each functional relaxed the atoms and the lattice itself, and went on downhill wherever a vibration at Γ was unstable, alone or with a strain, whose stiffness was taken from the learned potential. So only distortions with this cell's period were tried. Force constants are by central differences: along all 114 directions in PBEsol, and along the soft and polar ones (23 in r²SCAN+rVV10 and 20 in the LDA) in the others, with PBEsol's between the rest. Optical permittivities and Born charges are by perturbation theory, which VASP doesn't have for meta-GGAs. So each permittivity that is labelled r²SCAN+rVV10 has that functional's structure and forces, but PBEsol's optical part and Born charges on that structure. For fields of 1 MV/cm, the atoms are relaxed at fixed strain under the field's forces on their zero-field Born charges, with the symmetry that the field leaves. Gaps are on a finer mesh through Γ. A hybrid's is for the r²SCAN+rVV10 structure, as PBEsol's gap there plus the hybrid's change from it on a coarse mesh. The dielectric-dependent hybrid is PBE0 with its share of exact exchange set to 1 over PBEsol's mean optical permittivity there. In r²SCAN+rVV10 the force on an atom of Ga has a numerical ripple as it crosses the real-space grid. That was measured by sliding the whole crystal rigidly, at one k-point, and taken off the force constants, though some of it remains in the structure and in the values in a field. ", "definitions": "Permittivities are relative and at fixed strain, for one domain with classical ions at 0 K, and have no part from moving walls, hopping defects or carriers. a, b and c are the conventional axes of the ideal perovskite structure, as this cell deforms them. Where it shears them, values along a, b and c are along the three perpendicular directions that lie nearest to them. A mean is a third of the trace. A numerical range is for every force constant being 0.1 eV/Å² stiffer or softer, and a permittivity is given as over a value where a direction that carries a dipole is too flat to resolve. The permittivity between two fields is the change in electric displacement over the change in field, each applied to the relaxed cell. An axis's soft mode is the lowest transverse vibration that gives at least a tenth of the ions' permittivity along it, or else the one that gives most. Where several give about a tenth, a slight change in the forces can change which that is. A negative frequency is an imaginary one. A polar distortion is one that allows a polarisation which the ions on their ideal sites wouldn't, and may be only a dopant's off-centring. Shifts are from the nearest ideal sites, less the anions' mean shift. Their polarisation has no part from the electrons, and includes that of the atoms that move around a dopant or vacancy, which isn't ferroelectricity. Space groups hold within 0.012 Å, and coordinations are Hoppe's effective ones. A cell's framework is the bonds of the cations on Zr's sites, up to 1.3 times each one's mean length. The cell counts as its phase while it keeps most of the ideal framework's bonds, gains few others, and keeps roughly its shape, so it may be tilted, distorted, or rebuilt around a dopant.", "known_errors": ["Against measurements, where the first method is judged by marks that were set beforehand. In these checks alone, a cell with any polar distortion counts as having a 1/ε of 0, since none of the measured crystals is ferroelectric.", "1/ε of zirconates, hafnates, scandates and like perovskites at room temperature, in r²SCAN+rVV10, PBEsol and the LDA: 22 values are off by a mean 10%, 13% and 11%, or with signs −2.5%, −8% and −2.3% (mark 20%). That passes.", "1/ε between undoped oxides or their axes, in r²SCAN+rVV10, PBEsol and the LDA: 20 changes are off by 23%, 24% and 26% of their mean size (mark 50%); the sign is right in 20, 20 and 20 of 20 (mark 80%). That passes. Scored again afterwards, with each polar cell's own permittivity: 20 changes are off by 24%, 26% and 26% of their mean size; the sign is right in 20, 19 and 20 of 20.", "1/ε with doping or alloying, in rutile, perovskites and MgO, where Al in rutile has only a sign, in r²SCAN+rVV10, PBEsol and the LDA: 7 changes are off by 132%, 122% and 136% of their mean size (mark 50%); the sign is right in 8, 5 and 7 of 10 (mark 80%). That misses. Scored again afterwards, with each polar cell's own permittivity: 7 changes are off by 62%, 72% and 63% of their mean size; the sign is right in 8, 6 and 7 of 10.", "The permittivity in a field has no check against measurements for such oxides.", "Undoped oxides' soft modes at room temperature, in r²SCAN+rVV10, PBEsol and the LDA: 11 values are off by a mean 17%, 27% and 15%, or with signs −14%, −27% and −9% (mark 15%). That misses.", "Undoped oxides' lattice constants at room temperature, in r²SCAN+rVV10, PBEsol and the LDA: 12 values are off by a mean 0.2%, 0.3% and 1.2%, or with signs −0.2%, −0.3% and −1.2% (mark 0.5%). That passes.", "Undoped oxides' optical permittivity, which for the first method is PBEsol's on its structure, in r²SCAN+rVV10, PBEsol and the LDA: 7 values are off by a mean 15%, 16% and 15%, or with signs 15%, 16% and 15% (mark 10%). That misses.", "Undoped oxides' gaps, mostly optical ones, in HSE06, the dielectric-dependent hybrid, r²SCAN+rVV10, PBEsol and the LDA: 18 values are off by a mean 8%, 6%, 29%, 42% and 40%, or with signs −2.6%, 3.0%, −29%, −42% and −40% (mark 10%); 11 changes are off by 38%, 20%, 38%, 48% and 43% of their mean size (mark 50%); the sign is right in 10, 11, 10, 9 and 10 of 11 (mark 80%). That passes.", "A ferroelectric cell's permittivity is that of one frozen domain. So a dopant or strain that makes it more polar can lower it here, and yet raise it at room temperature, by bringing the Curie point nearer. No such permittivity has a check against measurements.", "A finer k-mesh moved a soft mode's force constant by up to 0.1 eV/Å² in rutile, anatase and SrTiO₃, which is about 3% of a permittivity of 100, and 30% of one of 1,000. Equivalent axes can differ by as much. Four cases were repeated whole on finer meshes, which moved their gaps by under 1%.", "In the first 63 repeats in Quantum ESPRESSO, with other potentials, PBEsol's 1/ε differed by a median 3%. Soft crystals differed more: KTaO₃'s permittivity was about 330 here and 2,500 there, and BaO's 109 and 75.", "A doped cell is one arrangement, and not an average over them. So the arrangement, and the cell's shape, can decide the sign of a change, and of a trend with the share.", "The learned potential slightly favours polar forms. Of the first 135 cells that were searched again from another seed, two ended lower, by 1 and 4 meV per formula unit. "], "doubts": ["Some of these results are doubtful; see the notes after them."], "static_permittivity_along_a_b_c": {"r²SCAN+rVV10": [42.6, 37.0, 37.0], "PBEsol": [51.2, 38.3, 38.3], "LDA": [45.6, 34.0, 34.0]}, "mean_static_permittivity": {"r²SCAN+rVV10": 38.9, "PBEsol": 42.6, "LDA": 37.8}, "principal_static_permittivities": {"r²SCAN+rVV10": [37.0, 37.1, 42.6], "PBEsol": [37.1, 39.4, 51.2], "LDA": [32.7, 35.2, 45.6]}, "optical_permittivity_along_a_b_c": {"PBEsol on the r²SCAN+rVV10 structure": [4.74, 4.86, 4.86], "PBEsol": [4.74, 4.87, 4.87], "LDA": [4.73, 4.85, 4.85]}, "along a (the most polarisable axis in PBEsol)": {"static_permittivity's_numerical_range": {"r²SCAN+rVV10": [41.1, 44.3], "PBEsol": [48.8, 54.0], "LDA": [43.6, 47.8]}, "permittivity_between_fields_of_±1_MV_per_cm": {"r²SCAN+rVV10": 42.2, "PBEsol": 51.1, "LDA": 45.3}, "polarisation_gained_in_each_field_uC_per_cm2": {"r²SCAN+rVV10": [3.65, 3.65], "PBEsol": [4.44, 4.44], "LDA": [3.93, 3.93]}, "energy_stored_in_each_field_J_per_cm3": {"r²SCAN+rVV10": [1.81, 1.81], "PBEsol": [2.2, 2.2], "LDA": [1.96, 1.96]}}, "soft_mode_along_a_b_c_per_cm": {"r²SCAN+rVV10": [114, 128, 128], "PBEsol": [106, 122, 122], "LDA": [115, 211, 211]}, "its_share_of_the_ions'_permittivity": {"r²SCAN+rVV10": [0.57, 0.13, 0.13], "PBEsol": [0.53, 0.14, 0.14], "LDA": [0.48, 0.21, 0.21]}, "the_cell's_lowest_and_highest_optical_vibration_per_cm": {"PBEsol": [45, 808]}, "gap_eV": {"r²SCAN+rVV10": 3.2, "PBEsol": 2.84, "LDA": 2.92, "HSE06": 4.35, "dielectric-dependent hybrid": 4.7}, "dielectric-dependent_hybrid's_share_of_exact_exchange": 0.207, "space_group": {"r²SCAN+rVV10": "Amm2, barely polar", "PBEsol": "Amm2, barely polar", "LDA": "Amm2, barely polar"}, "a_b_c_A": {"r²SCAN+rVV10": [4.189, 4.126, 4.126], "PBEsol": [4.171, 4.114, 4.114], "LDA": [4.136, 4.081, 4.081]}, "angles_deg": {"r²SCAN+rVV10": [90.0, 90.0, 90.0], "PBEsol": [89.9, 90.0, 90.0], "LDA": [89.9, 90.0, 90.0]}, "volume_per_formula_unit_A3": {"r²SCAN+rVV10": 71.33, "PBEsol": 70.61, "LDA": 68.88}, "mean_polar_shift_of_Zr_along_a_b_c_A": {"r²SCAN+rVV10": [0.0, 0.0, 0.0], "PBEsol": [0.0, 0.004, 0.004], "LDA": [0.0, 0.004, 0.004]}, "polarisation_of_the_ions'_shifts_by_formal_charges_uC_per_cm2": {"r²SCAN+rVV10": 0.1, "PBEsol": 0.5, "LDA": 0.6}, "mean_angle_at_the_anions_that_join_octahedra_deg": {"r²SCAN+rVV10": 175.6, "PBEsol": 170.3, "LDA": 169.2}, "what_explains_them_in_r²SCAN+rVV10": {"by_element": {"Ba": {"mean_bond_A": 2.931, "shortest_bond_A": 2.862, "coordination": 11.4, "largest_shift_A": 0.05, "mean_PBEsol_born_charge_along_a_b_c_e": [2.85, 2.68, 2.68]}, "Zr": {"mean_bond_A": 2.09, "shortest_bond_A": 2.056, "coordination": 5.9, "largest_shift_A": 0.02, "mean_PBEsol_born_charge_along_a_b_c_e": [6.03, 5.96, 5.96]}, "Ga": {"mean_bond_A": 1.967, "shortest_bond_A": 1.874, "coordination": 4.9, "largest_shift_A": 0.22, "mean_PBEsol_born_charge_along_a_b_c_e": [2.26, 3.93, 3.93]}, "O": {"largest_shift_A": 0.13, "mean_PBEsol_born_charge_along_a_b_c_e": [-2.76, -2.83, -2.83]}}, "framework's_bonds": {"ideal": 46, "lost": 0, "new": 0}, "cations_on_the_sites_beside_each_anion_vacancy": ["Ga Ga"], "valence_edge": {"over_the_mean_potential_at_the_oxygen_cores_eV": 121.95, "elements'_shares": {"O": 0.99}}, "conduction_edge": {"over_the_mean_potential_at_the_oxygen_cores_eV": 125.14}}, "changes": {"from": "perovskite BaZrO₃, stress-free", "1000 over the mean static permittivity": {"r²SCAN+rVV10": 5.1, "PBEsol": 5.5, "LDA": 5.9, "methods_agree_on_the_sign": "yes"}, "the permittivity between fields of ±1 MV/cm along the most polarisable axis": {"r²SCAN+rVV10": -6.2, "PBEsol": -5.1, "LDA": -4.5, "methods_agree_on_the_sign": "yes"}, "the gap, in eV": {"r²SCAN+rVV10": -0.54, "PBEsol": -0.41, "LDA": -0.36, "HSE06": -0.4, "dielectric-dependent hybrid": -0.37, "methods_agree_on_the_sign": "yes"}}, "r²SCAN+rVV10_structure": {"cell_A": [[8.379, 0.0, 0.0], [0.0, 8.252, 0.0], [0.0, 0.0, 8.252]], "fractional_positions": {"Ba": "0.0000 0.0042 0.9959; 0.0000 0.0042 0.5042; 0.0000 0.4959 0.9959; 0.0000 0.4959 0.5042; 0.5000 0.0014 0.9985; 0.5000 0.0015 0.5015; 0.5000 0.4986 0.9986; 0.5000 0.4985 0.5014", "Zr": "0.2519 0.2500 0.2500; 0.2486 0.7500 0.2500; 0.2519 0.7500 0.7500; 0.7481 0.2500 0.2500; 0.7514 0.7500 0.2500; 0.7481 0.7500 0.7500", "Ga": "0.2237 0.2500 0.7500; 0.7763 0.2500 0.7500", "O": "0.2614 0.2500 0.9893; 0.0000 0.2511 0.2502; 0.2473 0.0009 0.2500; 0.2619 0.2500 0.5108; 0.0000 0.2497 0.7497; 0.2619 0.0108 0.7500; 0.2498 0.7500 0.9991; 0.0000 0.7487 0.2487; 0.2498 0.4991 0.2500; 0.2473 0.7500 0.5009; 0.0000 0.7502 0.7511; 0.2614 0.4893 0.7500; 0.7386 0.2500 0.9893; 0.5000 0.2488 0.2498; 0.7527 0.0009 0.2500; 0.7381 0.2500 0.5108; 0.7381 0.0108 0.7500; 0.7502 0.7500 0.9991; 0.5000 0.7512 0.2512; 0.7502 0.4991 0.2500; 0.7527 0.7500 0.5009; 0.5000 0.7498 0.7488; 0.7386 0.4893 0.7500"}}, "notes_on_the_results": {"doubts": ["In r²SCAN+rVV10 a vibration is so flat that the space group, and the directions of any tilts or polarisation, aren't settled."]}, "run_times": ["a search with the learned potential PET-MAD (39 atoms): 194 s on 16 vCPUs (Intel Xeon).", "a search with the learned potential PET-MAD (39 atoms): 314 s on 32 vCPUs (Intel Xeon).", "PBEsol relaxation in VASP, 4 runs (39 atoms): 682 to 903 s each on 32 vCPUs (AMD EPYC, Intel Xeon).", "PBEsol forces on displaced atoms in VASP, 4 runs (39 atoms): 1,520 to 1,753 s each on 32 vCPUs (AMD EPYC, Intel Xeon).", "r²SCAN+rVV10 relaxation in VASP, 4 runs (39 atoms): 740 to 2,766 s each on 32 vCPUs (Intel Xeon).", "PBEsol permittivity and Born charges by perturbation theory in VASP, 2 runs (39 atoms): 1,711 to 2,448 s each on 32 vCPUs (AMD EPYC, Intel Xeon).", "r²SCAN+rVV10 forces on displaced atoms in VASP, 6 runs (39 atoms): 1,249 to 2,557 s each on 32 vCPUs (AMD EPYC, Intel Xeon).", "r²SCAN+rVV10 forces on a crystal that slides across the grid in VASP, 3 runs (39 atoms): 518 to 3,708 s each on 16 vCPUs (AMD EPYC, Intel Xeon).", "r²SCAN+rVV10 relaxation under constant forces in VASP (39 atoms): 2,575 s on 32 vCPUs (AMD EPYC).", "r²SCAN+rVV10 levels on a fine mesh in VASP (39 atoms): 769 s on 32 vCPUs (AMD EPYC).", "PBEsol relaxation under constant forces in VASP (39 atoms): 433 s on 32 vCPUs (Intel Xeon).", "PBEsol levels on a fine mesh in VASP, 2 runs (39 atoms): 635 to 721 s each on 32 vCPUs (AMD EPYC, Intel Xeon).", "LDA relaxation in VASP (39 atoms): 494 s on 32 vCPUs (AMD EPYC).", "LDA forces on displaced atoms in VASP, 3 runs (39 atoms): 279 to 1,551 s each on 32 vCPUs (AMD EPYC).", "LDA permittivity and Born charges by perturbation theory in VASP (39 atoms): 2,618 s on 32 vCPUs (AMD EPYC).", "LDA relaxation under constant forces in VASP (39 atoms): 403 s on 32 vCPUs (AMD EPYC).", "LDA levels on a fine mesh in VASP (39 atoms): 434 s on 32 vCPUs (Intel Xeon).", "HSE06 single point in VASP (39 atoms): 909 s on 32 vCPUs (AMD EPYC).", "dielectric-dependent hybrid single point in VASP (39 atoms): 933 s on 32 vCPUs (AMD EPYC)."]}